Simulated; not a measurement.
{"series": "Core levels of the products of the adsorption of HF on metals with adsorbed O", "what_changes": "the metal, with its usual cover of O", "about": "These values are gathered from the members' own records, and the series may have further members that aren't given here. A pair of members is compared in the methods that have both. The methods disagree on it if two put it in opposite orders, each by more than any stated margin, and it's otherwise too close to tell if one is within that margin. Signs are counted likewise. A percentage is null where the mean size is within the margin. Agreement between methods doesn't show that they're right.", "quantities": [{"quantity": "F 1s binding energy from the Fermi level, in eV", "methods_and_checks": ["Plane-wave PAW DFT in VASP 6.6.1, as the difference of total energies with and without a core hole, corrected on a surface for the hole's periodic images. Each functional takes the same structure, which r²SCAN+rVV10 in our DFT code relaxed, mostly from a learned potential's proposal. Each element's binding energies are tied to one measured line, so the functionals' agreement on their size shows little, and it's their changes between members that test them. The runs have a frozen core, and on our test molecules r²SCAN's 2p shifts of Al, Si, P and S were on average 6 to 7% larger than all-electron PySCF's, by up to 0.6 eV, and some metals' were off by as large a share or more. A small shift whose initial- and final-state parts nearly cancel can be off by a larger one. A member with unlike atoms of an element gives the sort that its note names. Unless the quantity names an element, that atom can be of another element from one member to the next, as the one that binds comes first. Outside metals each face has its own zero, its vacuum level, so a change of binding energy between faces includes that of their potentials, and spectra wouldn't show it as it stands. Members can differ in their site and coverage, and their own records have the known errors."], "members": [{"member": "Mo(110), with half a layer of O in threefold hollows (2×1)", "note": "1s of F, bonded to 3 Mo of the surface; its sort is unchecked against measurements", "r²SCAN": 684.73, "RPBE": 684.67, "PBEsol": 684.82}, {"member": "Ir(111), with a quarter layer of O in fcc hollows (2×2)", "note": "1s of F, bonded to Ir of the surface; its sort is unchecked against measurements", "r²SCAN": 682.42, "RPBE": 682.53, "PBEsol": 682.65}], "agreement": {"margin": 0.1, "all methods": {"on_each_member's_sign": {"agree": 2, "disagree": 0}, "on_each_pair's_order": {"agree": 1, "disagree": 0}}, "RPBE against r²SCAN": {"on_each_member's_sign": {"agree": 2, "disagree": 0}, "on_each_pair's_order": {"agree": 1, "disagree": 0}, "mean_difference": 0.025, "mean_absolute_difference_as_percent_of_the_mean_size": 0.0, "mean_absolute_difference_in_changes_between_members_as_percent_of_their_mean_size": 7.4}, "PBEsol against r²SCAN": {"on_each_member's_sign": {"agree": 2, "disagree": 0}, "on_each_pair's_order": {"agree": 1, "disagree": 0}, "mean_difference": 0.16, "mean_absolute_difference_as_percent_of_the_mean_size": 0.0, "mean_absolute_difference_in_changes_between_members_as_percent_of_their_mean_size": 6.1}}}, {"quantity": "shift from free HF's F bonded to H, in eV", "methods_and_checks": ["Plane-wave PAW DFT in VASP 6.6.1, as the difference of total energies with and without a core hole, corrected on a surface for the hole's periodic images. Each functional takes the same structure, which r²SCAN+rVV10 in our DFT code relaxed, mostly from a learned potential's proposal. Each element's binding energies are tied to one measured line, so the functionals' agreement on their size shows little, and it's their changes between members that test them. The runs have a frozen core, and on our test molecules r²SCAN's 2p shifts of Al, Si, P and S were on average 6 to 7% larger than all-electron PySCF's, by up to 0.6 eV, and some metals' were off by as large a share or more. A small shift whose initial- and final-state parts nearly cancel can be off by a larger one. A member with unlike atoms of an element gives the sort that its note names. Unless the quantity names an element, that atom can be of another element from one member to the next, as the one that binds comes first. Outside metals each face has its own zero, its vacuum level, so a change of binding energy between faces includes that of their potentials, and spectra wouldn't show it as it stands. Members can differ in their site and coverage, and their own records have the known errors."], "members": [{"member": "Mo(110), with half a layer of O in threefold hollows (2×1)", "note": "1s of F, bonded to 3 Mo of the surface; counted from free HF's F bonded to H; its sort is unchecked against measurements", "r²SCAN": -4.49, "RPBE": -4.74, "PBEsol": -4.33}, {"member": "Ir(111), with a quarter layer of O in fcc hollows (2×2)", "note": "1s of F, bonded to Ir of the surface; counted from free HF's F bonded to H; its sort is unchecked against measurements", "r²SCAN": -6.18, "RPBE": -6.31, "PBEsol": -5.93}], "agreement": {"margin": 0.1, "all methods": {"on_each_member's_sign": {"agree": 2, "disagree": 0}, "on_each_pair's_order": {"agree": 1, "disagree": 0}}, "RPBE against r²SCAN": {"on_each_member's_sign": {"agree": 2, "disagree": 0}, "on_each_pair's_order": {"agree": 1, "disagree": 0}, "mean_difference": -0.19, "mean_absolute_difference_as_percent_of_the_mean_size": 3.6, "mean_absolute_difference_in_changes_between_members_as_percent_of_their_mean_size": 7.1}, "PBEsol against r²SCAN": {"on_each_member's_sign": {"agree": 2, "disagree": 0}, "on_each_pair's_order": {"agree": 1, "disagree": 0}, "mean_difference": 0.205, "mean_absolute_difference_as_percent_of_the_mean_size": 3.8, "mean_absolute_difference_in_changes_between_members_as_percent_of_their_mean_size": 5.3}}}, {"quantity": "shift from the substrate's own line, of a surface atom that the species has changed, in eV", "methods_and_checks": ["Plane-wave PAW DFT in VASP 6.6.1, as the difference of total energies with and without a core hole, corrected on a surface for the hole's periodic images. Each functional takes the same structure, which r²SCAN+rVV10 in our DFT code relaxed, mostly from a learned potential's proposal. Each element's binding energies are tied to one measured line, so the functionals' agreement on their size shows little, and it's their changes between members that test them. The runs have a frozen core, and on our test molecules r²SCAN's 2p shifts of Al, Si, P and S were on average 6 to 7% larger than all-electron PySCF's, by up to 0.6 eV, and some metals' were off by as large a share or more. A small shift whose initial- and final-state parts nearly cancel can be off by a larger one. A member with unlike atoms of an element gives the sort that its note names. Unless the quantity names an element, that atom can be of another element from one member to the next, as the one that binds comes first. Outside metals each face has its own zero, its vacuum level, so a change of binding energy between faces includes that of their potentials, and spectra wouldn't show it as it stands. Members can differ in their site and coverage, and their own records have the known errors."], "members": [{"member": "Mo(110), with half a layer of O in threefold hollows (2×1)", "note": "3d5/2 of surface Mo bonded to O and 10 Mo, and to F of the species; its sort is unchecked against measurements", "r²SCAN": 0.26, "RPBE": 0.22, "PBEsol": 0.22}, {"member": "Ir(111), with a quarter layer of O in fcc hollows (2×2)", "note": "4f7/2 of surface Ir bonded to 9 Ir, and to F of the species; its sort is unchecked against measurements", "r²SCAN": -0.1, "RPBE": -0.1, "PBEsol": -0.08}], "agreement": {"margin": 0.1, "all methods": {"on_each_member's_sign": {"agree": 1, "disagree": 0, "too_close_to_tell": 1}, "on_each_pair's_order": {"agree": 1, "disagree": 0}}, "RPBE against r²SCAN": {"on_each_member's_sign": {"agree": 1, "disagree": 0, "too_close_to_tell": 1}, "on_each_pair's_order": {"agree": 1, "disagree": 0}, "mean_difference": -0.02, "mean_absolute_difference_as_percent_of_the_mean_size": 11.1, "mean_absolute_difference_in_changes_between_members_as_percent_of_their_mean_size": 11.1}, "PBEsol against r²SCAN": {"on_each_member's_sign": {"agree": 1, "disagree": 0, "too_close_to_tell": 1}, "on_each_pair's_order": {"agree": 1, "disagree": 0}, "mean_difference": -0.01, "mean_absolute_difference_as_percent_of_the_mean_size": 16.7, "mean_absolute_difference_in_changes_between_members_as_percent_of_their_mean_size": 16.7}}}]}